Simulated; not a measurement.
{"formula": "Sr2TiPt4Ge3", "space_group": "P-4m2", "property": "relaxed structure and formation energy", "method": {"name": "r²SCAN", "program": "our DFT code", "known_error": "On alloys and other crystals with few anions or none in our tests, it missed measured formation enthalpies by 0.05 eV per atom and volumes by 1.5% on average. Its competing phases and elements may have used any of our builds. Put on one zero, their energies agreed within 0.13 meV per atom in nine of ten, but about one magnetic run in fifty ended in another state."}, "notes": ["A learned potential took the relaxation's first steps, and DFT finished it. No distortion of lower symmetry was looked for, except any that an order of spins or orbitals brings, so the crystal may be unstable against one.", "The values with spin–orbit coupling rest on a further run, with no atom moved and the spins started along c. All the others leave it out. In our tests on six compounds, our DFT code and VASP differed by 0.01 eV per atom on average in the coupling's effect on the formation energy.", "The hull is built from a list of measured and predicted phases of these elements, in the same method. Most of those were relaxed by a learned potential and then loosely by DFT, which in a few left the potential's cell as it was.", "In our tests the cohesive energies of 22 transition metals missed by 0.4 eV per atom on average, and a compound carries its elements' errors in proportion.", "The states at the Fermi level are averaged over about 0.1 eV.", "A label such as Pt1 counts that element's sites, in the structure's order.", "Our list of phases has no other structure of this formula, so none was compared.", "r²SCAN can give a metal moments that are too large, or that the real one lacks, and can choose the wrong order."], "caution": "Some of these results are doubtful; see the notes after them.", "structure": {"cell": {"a": 4.352, "c": 10.422}, "sites": [["Sr", "2g", 0, 0.5, 0.2551], ["Ti", "1a", 0, 0, 0], ["Pt", "1c", 0.5, 0.5, 0.5], ["Pt", "1d", 0, 0, 0.5], ["Pt", "2g", 0, 0.5, 0.8666], ["Ge", "1b", 0.5, 0.5, 0], ["Ge", "2g", 0, 0.5, 0.6272]], "relaxed_in": "r²SCAN", "before_relaxation": {"source": "a calculated one from the Alexandria database", "space_group": "P-4m2", "cell": {"a": 4.304, "c": 10.834}, "sites": [["Sr", "2g", 0, 0.5, 0.2557], ["Ti", "1a", 0, 0, 0], ["Pt", "1c", 0.5, 0.5, 0.5], ["Pt", "1d", 0, 0, 0.5], ["Pt", "2g", 0, 0.5, 0.8648], ["Ge", "1b", 0.5, 0.5, 0], ["Ge", "2g", 0, 0.5, 0.6302]]}}, "values": {"formation_energy_eV_per_atom": -0.869, "energy_above_hull_meV_per_atom": 90, "cohesive_energy_eV_per_atom": 5.13, "band_gap_eV": 0.0, "states_at_fermi_level_per_eV_per_atom": 0.46, "unenhanced_sommerfeld_coefficient_mJ_per_K2_per_mol_of_atoms": 1.08, "density_g_per_cm3": 10.27, "volume_Å3_per_atom": 19.74, "magnetic_order": "antiferromagnetic", "kind_of_order_is_decided_in_this_method": false, "net_moment_μB_per_formula_unit": 0.0, "formation_energy_with_spin_orbit_eV_per_atom": -0.853, "band_gap_with_spin_orbit_eV": 0.0, "states_at_fermi_level_with_spin_orbit_per_eV_per_atom": 0.5, "dimensions_of_bonding": 3, "is_polar": false, "nearest_neighbours_Å": {"Pt–Ge": 2.49, "Ti–Pt": 2.58, "Sr–Ge": 3.31}, "neighbours": {"Sr": "6 Ge (4 at 3.31 and 2 at 3.44 Å), 8 Pt (4 at 3.33 and 4 at 3.35 Å) and 2 Ti at 3.44 Å [1 more Ge at 3.88 Å]", "Ti": "4 Pt at 2.58 Å, 4 Ge at 3.08 Å and 4 Sr at 3.44 Å [distorted cuboctahedron]", "Pt1 and Pt2": "4 Ge at 2.55 Å, 4 Pt at 3.08 Å and 4 Sr at 3.35 Å", "Pt3": "3 Ge (1 at 2.49 and 2 at 2.58 Å), 2 Ti at 2.58 Å and 4 Sr at 3.33 Å", "Ge1": "4 Pt at 2.58 Å, 4 Ti at 3.08 Å and 4 Sr at 3.44 Å [distorted cuboctahedron]", "Ge2": "5 Pt (1 at 2.49 and 4 at 2.55 Å) and 4 Sr at 3.31 Å [1 more Sr at 3.88 Å]"}, "lowest_mixture_of_other_formulas": [{"formula": "SrPtGe", "space_group": "P2_13", "share_of_atoms": 0.5, "formation_energy_eV_per_atom": -0.996, "structure_is_from": "the Materials Project"}, {"formula": "TiPtGe", "space_group": "F-43m", "share_of_atoms": 0.2, "formation_energy_eV_per_atom": -0.974, "structure_is_from": "the Materials Project"}, {"formula": "SrPt2Ge2", "space_group": "P2_1/c", "share_of_atoms": 0.167, "formation_energy_eV_per_atom": -0.858, "structure_is_by_analogy": true}, {"formula": "TiPt3", "space_group": "P6_3/mmc", "share_of_atoms": 0.133, "formation_energy_eV_per_atom": -0.919, "structure_is_from": "the Materials Project"}], "energy_above_that_mixture_meV_per_atom": 90}, "notes_on_the_results": {"notes": ["The formation energy is relative to fcc Sr (ferromagnetic in r²SCAN, unlike the real metal; the moments lower that metal by about 8 meV per Sr atom), ω-Ti (lower in r²SCAN than its usual form), fcc Pt and diamond Ge.", "The magnetic order is undecided, since the lowest states are too close to rank with confidence."]}, "run_times": {"relaxation_and_ground_state": ["The learned potential PET-MAD, first guess at the structure, which DFT may not use (10 atoms): 14 s on 4 vCPUs (AMD EPYC).", "Our DFT code, r²SCAN single point, 7 runs (10 atoms): from 25 s (192 k-points, light settings) to 1.8 min (432 k-points, spin-polarised) on 4 vCPUs (Intel Xeon), summing to 6.2 min.", "Our DFT code, r²SCAN single point, 9 runs (spin-polarised): from 27 s (20 atoms, 98 k-points, light settings) to 4.4 min (40 atoms, 128 k-points) on 16 vCPUs (Intel Xeon), summing to 13 min.", "Our DFT code, r²SCAN relaxation, 2 runs (spin-polarised): 53 s (10 atoms, 196 k-points, 6 steps) and 1.8 min (20 atoms, 108 k-points, 5 steps) on 16 vCPUs (Intel Xeon).", "Our DFT code, r²SCAN single point, 2 runs (20 atoms, spin-polarised, light settings): 2.2 min (100 k-points) and 2.5 min (96 k-points) on 16 vCPUs (Intel Xeon).", "Our DFT code, r²SCAN single point with band energies (20 atoms, 256 k-points, bands at 70 k-points, spin-polarised): 3.5 min on 16 vCPUs (Intel Xeon).", "Our DFT code, r²SCAN single point with density of states (20 atoms, 50 k-points, 400-point k-mesh for the density of states, spin-polarised): 40 s on 16 vCPUs (Intel Xeon).", "Our DFT code, r²SCAN+SOC single point with density of states (20 atoms, 50 k-points, 400-point k-mesh for the density of states): 2.6 min on 16 vCPUs (Intel Xeon).", "Together these used 7.8 vCPU-hours."]}}